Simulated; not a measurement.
{"formula": "Ti8Cu3Zn", "space_group": "P4/mmm", "property": "electric field gradients and quadrupole couplings", "method": {"name": "r²SCAN", "program": "dft", "known_error": "In our tests on 74 crystals, 83 quadrupole couplings of various elements lay typically 10% from the measured ones, and within 25% four times in five, though small ones can be far off."}, "notes": ["The gradients are for atoms at rest. Vzz is the tensor's principal value of largest size. A coupling is the size of eQVzz/h, for the isotope's tabulated quadrupole moment Q (Stone, IAEA, INDC(NDS)-0833, 2021). A site's number counts its element's sites in the structure's order."], "caution": "Some of these results are doubtful; see the notes after them.", "structure": {"cell": {"a": 2.931, "c": 21.538}, "sites": [["Ti", "2g", 0, 0, 0.1673], ["Ti", "2g", 0, 0, 0.3268], ["Ti", "2h", 0.5, 0.5, 0.0796], ["Ti", "2h", 0.5, 0.5, 0.4154], ["Cu", "1a", 0, 0, 0], ["Cu", "2h", 0.5, 0.5, 0.2476], ["Zn", "1b", 0, 0, 0.5]], "relaxed_in": "r²SCAN", "starting_structure": "a guess, made by putting other elements into another crystal's structure, and relaxing or resizing it with learned potentials"}, "values": {"sites": {"Ti1": {"Vzz_1e21_V_per_m2": -0.36, "asymmetry": 0.0, "isotope": "49Ti", "quadrupole_coupling_size_MHz": 2.17, "highest_NQR_line_MHz": 0.466}, "Ti2": {"Vzz_1e21_V_per_m2": -0.19, "asymmetry": 0.0, "isotope": "49Ti", "quadrupole_coupling_size_MHz": 1.11, "highest_NQR_line_MHz": 0.237}, "Ti3": {"Vzz_1e21_V_per_m2": -0.13, "asymmetry": 0.0, "isotope": "49Ti", "quadrupole_coupling_size_MHz": 0.778, "highest_NQR_line_MHz": 0.167}, "Ti4": {"Vzz_1e21_V_per_m2": 0.44, "asymmetry": 0.0, "isotope": "49Ti", "quadrupole_coupling_size_MHz": 2.6, "highest_NQR_line_MHz": 0.557}, "Cu1": {"Vzz_1e21_V_per_m2": -4.14, "asymmetry": 0.0, "Vzz_axis": "along c", "isotope": "63Cu", "quadrupole_coupling_size_MHz": 22.0, "highest_NQR_line_MHz": 11.0}, "Cu2": {"Vzz_1e21_V_per_m2": -4.08, "asymmetry": 0.0, "Vzz_axis": "along c", "isotope": "63Cu", "quadrupole_coupling_size_MHz": 21.7, "highest_NQR_line_MHz": 10.9}, "Zn": {"Vzz_1e21_V_per_m2": -1.65, "asymmetry": 0.0, "isotope": "67Zn", "quadrupole_coupling_size_MHz": 4.86, "highest_NQR_line_MHz": 1.46}}}, "ground_state": {"method": "r²SCAN", "program": "dft", "energy_above_hull_meV_per_atom": 1, "magnetic_order": "none"}, "notes_on_the_results": {"notes": ["By Löwdin's projections, Cu1's d orbitals hold 9.67 electrons, and dxy + dx²−y² − (dxz + dyz)/2 − dz² is −0.02, with z along the axis of Vzz; Cu2's d orbitals hold 9.67 electrons, and dxy + dx²−y² − (dxz + dyz)/2 − dz² is −0.02, with z along the axis of Vzz. These counts move charge from anions to cations, so they compare only between sites with like neighbours, and to about 0.03 electron. A positive imbalance makes Vzz more positive, but uneven p orbitals, which aren't counted, often outweigh it.", "At Ti1, Ti2, Ti3, Ti4 and Zn, a coarser mesh of k-points may change the gradient by up to a quarter, or by 0.04 × 10²¹ V/m² where it is small."]}, "run_times": {"this_property": ["r²SCAN single point with electric field gradients (12 atoms, 968 k-points): 23 s on 16 vCPUs (AMD EPYC).", "r²SCAN single point with electric field gradients (12 atoms, 576 k-points): 36 s on 4 vCPUs (AMD EPYC).", "r²SCAN single point (12 atoms, 576 k-points): 51 s on 4 vCPUs (AMD EPYC).", "Together these used 12 vCPU-minutes."]}}